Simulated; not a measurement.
{"formula": "Sr", "space_group": "Fm-3m", "property": "relaxed structure and ground state", "method": {"name": "revPBE", "program": "dft", "in_general": "The crystal is relaxed with density functional theory in a plane-wave PAW code, using revPBE, a GGA functional, with spin. DFT starts from a learned potential's guess (PET-MAD or PET-OMat) where that lies near the starting structure, and from the starting structure too where the guess goes far. A few collinear magnetic orders are tried wherever a moment survives, and the relaxation keeps the starting symmetry unless such an order lowers it. All this is at 0 K, for perfectly ordered crystals, without zero-point energy, spin–orbit coupling, a Hubbard U or long-range dispersion forces."}, "structure": {"cell": {"a": 6.126}, "sites": [["Sr", "4a", 0, 0, 0]], "relaxed_in": "revPBE", "starting_structure": "a measured one from the Crystallography Open Database", "before_relaxation": {"space_group": "Fm-3m", "cell": {"a": 6.085}, "sites": [["Sr", "4a", 0, 0, 0]]}}, "values": {"volume_Å3_per_atom": 57.49, "density_g_per_cm3": 2.53, "formation_energy_eV_per_atom": 0.0, "band_gap_eV": 0.0, "magnetic_order": "ferromagnetic", "net_spin_moment_μB_per_formula_unit": 0.07, "largest_atomic_spin_moment_μB": 0.03}, "measured": ["Measured at an unlisted temperature: a = 6.085 Å (Wyckoff, Crystal Structures, volume 1, 1963; COD 9008484). The relaxed volume is 2.0% larger."], "notes_on_the_results": {"notes": ["Relaxed Sr: space group Fm-3m, 1 atom in the primitive cell, 57.49 Å³ per atom, 2.53 g/cm³", "Neighbours: Sr has 12 Sr at 4.33 Å [cuboctahedron].", "Formation energy: 0.000 eV per atom, from fcc Sr (space group Fm-3m, ferromagnetic in revPBE, unlike the real metal).", "Magnetism: undecided, since the lowest states are too close to rank with confidence. The results here are for one of them, which is ferromagnetic, with a net moment of 0.07 μB per formula unit (μ₀M = 0.014 T). It lies between the atoms. DFT often gives a metal weak moments that the real one lacks, so these may not be real.", "This is the lowest state found from two collinear starts. On the structure relaxed from parallel spins, rougher runs with fewer k-points give the states these energies in meV per Sr: parallel, 0; no moments, +5.2. With each relaxed and with the full k-points, the best other state lies 0.4 meV per Sr higher.", "Band gap (revPBE): none, so it is a metal. The density of states at the Fermi level, averaged over about 0.1 eV, is 1.44 per eV per atom. Its spin polarisation is 9%, in favour of the majority spin."]}, "run_times": {"this_calculation": ["revPBE single point, 3 runs (1 atom): from 1 s (6×6×6 k-mesh, spin-polarised) to 3 s (1,024 k-points, spin-polarised, light settings) on 4 vCPUs, summing to 5 s.", "revPBE relaxation, 4 runs (1 atom): from 6 s (12×12×12 k-mesh, spin-polarised, 4 steps) to 14 s (15×15×15 k-mesh, spin-polarised, 2 steps) on 4 vCPUs, summing to 34 s.", "revPBE single point with band energies (1 atom, 15×15×15 k-mesh, bands at 132 k-points, spin-polarised): 10 s on 4 vCPUs (Intel Xeon).", "Together these used 3.3 vCPU-minutes."]}}